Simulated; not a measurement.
{"property": "binding of a point defect to a dislocation", "host": "Si", "host_structure": "diamond-cubic", "dislocation": "90° Shockley partial", "burgers_vector": "1/6⟨112⟩, 2.22 Å long", "line": "⟨110⟩", "glide_plane": "{111}", "form": "glide set, with the double-period reconstruction", "defect": "Ag in place of Si", "series": ["Substitutes for Si, and its vacancy, at the 90° Shockley partial (double period) in Si, by defect", "Ag in place of Si at the dislocations of Si, by dislocation", "Substitutional Ag at the 90° Shockley partial (double period) in diamond-cubic elements, by host"], "definition": "The defect's energy in the perfect crystal less that at its best place found at the core, each over the same cell without it, so that a positive value means attraction. The defect is defined by the atoms added and removed, and may take any shape. The main value has the Fermi level at the middle of each method's own gap, and on each side the charge that HSE06 makes stable there, among those found. The cores' own bands keep their filling.", "cell": "A periodic cell of 576 atoms, 15.4 Å long along the line, has two straight dislocations of opposite sign, joined by a ribbon of intrinsic stacking fault. Each lies 19 Å from the nearest other, and the cell was strained to cancel its mean stress, except along the line. One dislocation takes the defect.", "method": "Plane-wave PAW DFT in our DFT code, at 0 K, with no vibrations or spin–orbit coupling. Every run has a cutoff of 330 eV (the middle of its fade, and below the program's default for many elements) and Gaussian smearing of 0.01 eV. r²SCAN relaxed the structures, at its own lattice. The values in HSE06 and a dielectric-dependent r²SCAN hybrid (8.5% exact exchange, which is 1/ε∞ in r²SCAN) are single points on those. Each supercell's energy follows our DFT code's search for lower electronic states, magnetic ones included. The reference is a perfect supercell of 576 atoms with the same length along the line. Forces are under 0.02 eV/Å, at the k-point (¼, ¼, ¼). Charged cells have Kumagai and Oba's correction, with r²SCAN's static permittivity (a mean of 11.7), and the two cells are aligned by the potential at the atoms farthest from the cores. A charge counts only where our own test finds its carriers bound to the defect, and not spread through the cell or along a core. A carrier that only a hybrid's own relaxation would trap is missed.", "search": "At the core the learned potential PET-MAD made 79 relaxations, from unlike sites and from random leaps. At each charge of the main search another learned potential relaxed 59 starts. DFT relaxed 24 structures: the lowest of those and some sites picked for their strain or bonding, and at other charges its own lowest and some with a bond opened. The perfect crystal was searched likewise, with 11 in DFT.", "known_errors": "This kind of calculation missed its small check against measurements. In Si, r²SCAN binds neutral O 44% and neutral B 90% more strongly than measured, and neutral Au 53% more weakly, though measurements average over sites. A weaker check of sites, mostly against images of nitride alloys, passed with 9 of 10: in eight cases in GaN, AlN and diamond (four from one experiment) r²SCAN puts the solute on the observed side of the core, as its size alone would, and in GaN it picks the dislocation that gathers more Al, but not the one that gathers more Mg. Binding energies in other hosts, and the charge levels, are unchecked. In 15 repeats, a cell with 1.8 times the atoms changed r²SCAN's binding by 0.025 eV (3%) on average, and by up to 0.08 eV (20%) for a charged dopant in GaAs. In 5, a longer line changed it by 0.016 eV (1%) on average. In 29 random cases, two searches from different seeds, one twice as wide and neither with exchanges of atoms, gave main values within 0.05 eV in 25. For a vacancy and an interstitial in SiC they differed by 0.6 and 0.7 eV (19 and 66%). In 6 cases the energy at some charge differed by over 0.1 eV, so the other charges and the levels are less sure. On 67 bindings in 14 semiconductors, r²SCAN in VASP differed by 0.024 eV (2%) on average, and at most by 0.18 eV (43%), for Cu in InP. That leaves out five in which VASP ended in another spin state, and those in which it gave no value. In 58 tests of r²SCAN, PBEsol and RPBE on small cells, these settings gave forces within 0.5% of those at 600 eV with the default cores.", "charge": {"at_the_core": -1, "in_the_perfect_crystal": 0}, "binding_energy_eV": {"r²SCAN": 1.32, "HSE06": 1.38, "dielectric-dependent r²SCAN hybrid": 1.34}, "agreement": "All find attraction. They span 0.06 eV, or 4% of their mean size.", "by_charge": {"+3": {"r²SCAN at the core": "leaves holes in a band", "r²SCAN in the perfect crystal": "4 Si at 2.48–2.49 Å, 0.0 μB, and metastable, as freeing carriers to a band gains 0.32 eV"}, "+2": {"r²SCAN at the core": "not calculated", "r²SCAN in the perfect crystal": "4 Si at 2.47–2.49 Å, 1.0 μB, and metastable, as freeing carriers to a band gains 0.10 eV"}, "+1": {"r²SCAN at the core": "4 Si at 2.45–2.55 Å, 0.0 μB", "r²SCAN in the perfect crystal": "4 Si at 2.45–2.46 Å, 0.0 μB", "binding_eV": {"r²SCAN": 1.14, "HSE06": 1.31}}, "0": {"r²SCAN at the core": "4 Si at 2.45–2.52 Å, 1.0 μB", "r²SCAN in the perfect crystal": "4 Si at 2.46 Å, 3.0 μB", "binding_eV": {"r²SCAN": 1.11, "HSE06": 1.2}}, "−1": {"r²SCAN at the core": "4 Si at 2.39–2.45 Å, 0.0 μB", "r²SCAN in the perfect crystal": "4 Si at 2.42 Å, 0.0 μB", "binding_eV": {"r²SCAN": 1.48, "HSE06": 1.58}}, "−2": {"r²SCAN at the core": "not calculated", "r²SCAN in the perfect crystal": "4 Si at 2.40–2.41 Å, 1.0 μB, and metastable, as freeing carriers to a band gains 0.13 eV"}}, "charge_levels": {"about": "Transitions between the charges that count, in eV above the perfect crystal's valence edge, so with no shallow, hydrogen-like ones. HSE06 has only the charges that r²SCAN makes stable in or near its gap, at the core or in the crystal. The core's are given only within the window in which the clean core stays neutral, as judged by the clean array's bands and by opening a bond to trap two carriers.", "r²SCAN": {"crystal's_gap": 0.77, "in_the_perfect_crystal": {"+1/0": 0.08, "0/−1": 0.55}, "window": [0.07, 0.59], "at_the_core": {"+1/0": 0.12, "0/−1": 0.18}, "binding_eV_with_the_Fermi_level_at_the_window's_ends": [1.14, 1.48]}, "HSE06": {"crystal's_gap": 1.15, "in_the_perfect_crystal": {"+1/0": 0.16, "0/−1": 0.78, "−1/−2": 1.13}, "window": [0.09, 0.97], "at_the_core": {"+1/0": 0.28, "0/−1": 0.4}, "binding_eV_with_the_Fermi_level_at_the_window's_ends": [1.31, 1.58]}}, "by_place": {"about": "r²SCAN's binding at each unlike place that it relaxed, with the charge −1 there and in the perfect crystal.", "columns": ["x from the core's middle (Å)", "y", "the clean site's volume (% over the crystal's)", "nearest atoms", "binding (eV)"], "rows": [[0.8, 0.6, 2.3, "4 Si at 2.39–2.45 Å", 1.48], [-0.6, 0.5, 2.2, "4 Si at 2.38–2.46 Å", 1.45], [0.0, 2.7, 6.6, "4 Si at 2.43–2.47 Å", 1.19], [2.7, -0.4, 2.6, "4 Si at 2.43–2.44 Å", 1.16], [0.6, -0.3, 0.0, "4 Si at 2.38–2.53 Å", 1.15], [-0.5, -0.4, 0.8, "4 Si at 2.38–2.53 Å", 1.1], [-2.6, -0.4, 3.5, "4 Si at 2.43–2.45 Å", 1.02], [10.0, 10.0, 0.1, "4 Si at 2.41–2.42 Å", 0.04, "between the dislocations"], [-2.3, -3.7, -5.9, "4 Si at 2.37–2.40 Å", -0.1]]}, "structures_in_r²SCAN": {"about": "Of the main states. Atoms are given in Å from the guest, with z along the line, and at the core y normal to {111}. The crystal's nearest neighbours are 2.36 Å apart. A Löwdin charge depends on its basis, and suits only a comparison of the two places.", "clean_core": {"period_ang": 7.7, "in_7.70_ang_of_line": {"rings_of_3_4_5_or_7_atoms": {"5": 4, "7": 8}, "atoms_without_their_four_usual_neighbours": {}}, "shortest_and_longest_bonds_ang": {"Si–Si": [2.31, 2.46]}, "least_and_greatest_bond_angle_deg": [94, 134]}, "at_the_core": {"ang_from_the_core's_middle": 0.9, "side": "away from the extra half-plane (stretched)", "clean_site's_Voronoi_volume_percent_over_the_crystal's": 2.3, "clean_site's_neighbours": {"Si": 4}, "electron's_potential_energy_at_the_clean_site_over_the_far_atoms'_eV": -0.11, "nearest_atoms": "4 Si at 2.39–2.45 Å", "ang_off_its_site": 0.09, "host_atoms_that_moved_over_0.3_bonds": 0, "Lowdin_charge_e": 0.74, "moment_added_to_the_cell_muB": 0.0, "charge_correction_eV": 0.06, "atoms": ["Ag 0.00 0.00 0.00", "Si -1.17 -0.96 -1.85", "Si -0.83 2.25 -0.36", "Si 2.14 -1.08 -0.50", "Si 0.02 -0.96 2.26", "Si 1.49 2.98 -0.44", "Si 3.23 -0.14 1.36", "Si -3.40 -1.01 -0.72", "Si -0.60 -3.20 1.64", "Si 2.72 2.20 1.46", "Si 2.97 -0.17 -2.49", "Si -1.96 3.05 1.53", "Si -0.71 -3.26 -2.23", "Si 2.17 -1.08 3.22", "Si -1.40 -0.10 3.85", "Si 0.34 -4.09 -0.33", "Si 2.69 2.21 -2.37", "Si -0.88 2.20 3.49", "Si 2.53 -3.36 -0.45"]}, "in_the_perfect_crystal": {"nearest_atoms": "4 Si at 2.46 Å", "ang_off_its_site": 0.0, "host_atoms_that_moved_over_0.3_bonds": 0, "Lowdin_charge_e": 0.69, "moment_added_to_the_cell_muB": 3.0, "guest's_Hirshfeld_moment_muB": 0.48, "relaxation_volume_from_the_cell's_pressure_ang3": 4.9, "atoms": ["Ag 0.00 0.00 0.00", "Si 1.16 -0.83 2.00", "Si 1.16 -0.83 -2.01", "Si 0.00 2.46 0.00", "Si -2.32 -0.82 0.00", "Si 0.00 0.00 3.86", "Si 0.00 0.00 -3.86", "Si -1.12 3.16 1.93", "Si -3.35 0.00 1.93", "Si 2.23 3.15 0.00", "Si -1.12 3.16 -1.94", "Si 3.35 0.00 1.93", "Si -3.35 0.00 -1.94", "Si 3.35 0.00 -1.93", "Si -2.23 -3.16 0.00", "Si 1.12 -3.16 1.93", "Si 1.12 -3.16 -1.93"]}}, "run_times": ["r²SCAN relaxation of the host alone in the dipole's cell, with a search for lower electronic states, in our DFT code (576 atoms): 339 s on 32 vCPUs (AMD EPYC).", "a search of a defect's sites and shapes, with the learned potential PET-MAD, 2 runs (576 atoms): 321 to 384 s each on 16 vCPUs (Intel Xeon).", "r²SCAN relaxation of the defect in the dipole's cell, with a search for lower electronic states, in our DFT code, 24 runs (576 atoms): 42 to 174 s each on one H100.", "relaxations with a learned potential, and not DFT, 10 runs (576 atoms): 3 to 14 s each on one shared H100.", "r²SCAN relaxation of the host after the guest has left, in the dipole's cell, with a search for lower electronic states, in our DFT code, 4 runs (576 atoms): 25 to 37 s each on one H100.", "HSE06 single point of the defect in the dipole's cell, with a search for lower electronic states, in our DFT code, 3 runs (576 atoms): 52 to 57 s each on one H100.", "HSE06 single point of the host alone in the dipole's cell, with a search for lower electronic states, in our DFT code (576 atoms): 44 s on one H200.", "r²SCAN relaxation of carriers that the clean core traps, in the dipole's cell, with a search for lower electronic states, in our DFT code, 2 runs (576 atoms): 328 to 339 s each on 32 vCPUs (AMD EPYC).", "dielectric-dependent r²SCAN hybrid single point of the defect in the dipole's cell, with a search for lower electronic states, in our DFT code (576 atoms): 67 s on one H100.", "dielectric-dependent r²SCAN hybrid single point of the host alone in the dipole's cell, with a search for lower electronic states, in our DFT code (576 atoms): 54 s on one H200.", "r²SCAN relaxation of the host alone in the perfect supercell, with a search for lower electronic states, in our DFT code (576 atoms): 321 s on 32 vCPUs (AMD EPYC).", "r²SCAN relaxation of the defect in the perfect supercell, with a search for lower electronic states, in our DFT code, 11 runs (576 atoms): 48 to 95 s each on one H100.", "HSE06 single point of the defect in the perfect supercell, with a search for lower electronic states, in our DFT code, 6 runs (576 atoms): 55 to 414 s each on one H100.", "HSE06 single point of the host alone in the perfect supercell, with a search for lower electronic states, in our DFT code (576 atoms): 47 s on one H100.", "dielectric-dependent r²SCAN hybrid single point of the defect in the perfect supercell, with a search for lower electronic states, in our DFT code (576 atoms): 101 s on one H100.", "dielectric-dependent r²SCAN hybrid single point of the host alone in the perfect supercell, with a search for lower electronic states, in our DFT code (576 atoms): 56 s on one H200."]}